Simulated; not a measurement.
{"formula": "C3H18ClLaNO13P3", "space_group": "Cc", "property": "electric field gradients and quadrupole couplings", "method": {"name": "r²SCAN+rVV10", "program": "dft", "known_error": "In our tests on 74 crystals, 83 quadrupole couplings of various elements lay typically 10% from the measured ones, and within 25% four times in five, though small ones can be far off."}, "notes": ["The gradients are for atoms at rest. Vzz is the tensor's principal value of largest size. A coupling is the size of eQVzz/h, for the isotope's tabulated quadrupole moment Q (Stone, IAEA, INDC(NDS)-0833, 2021). A site's number counts its element's sites in the structure's order.", "Our tests had no ²H, and no ¹⁴N in a molecule. Where water or a CH₃, NH₃ or NH₄ group turns, a measured coupling is an average, and can be far smaller.", "The remaining notes are on the crystal's structure and ground state.", "The gap in r²SCAN+rVV10 is typically 20 to 30% too narrow, by our tests."], "caution": "Some of these results are doubtful; see the notes after them.", "structure": {"cell": {"a": 11.253, "b": 17.229, "c": 8.625, "beta": 114.84}, "sites": [["N", "4a", 0.0019, 0.1557, 0.0007], ["H", "4a", 0.0462, 0.1993, 0.089], ["H", "4a", 0.0651, 0.0704, 0.1915], ["H", "4a", 0.0527, 0.0843, 0.8384], ["H", "4a", 0.0715, 0.4206, 0.7055], ["H", "4a", 0.0557, 0.4699, 0.3494], ["H", "4a", 0.0306, 0.428, 0.1779], ["H", "4a", 0.0908, 0.1035, 0.5049], ["H", "4a", 0.1794, 0.1001, 0.0446], ["H", "4a", 0.1771, 0.3207, 0.986], ["H", "4a", 0.2181, 0.091, 0.6692], ["H", "4a", 0.2553, 0.0384, 0.4689], ["H", "4a", 0.2888, 0.5046, 0.682], ["H", "4a", 0.3494, 0.1013, 0.3538], ["H", "4a", 0.3041, 0.355, 0.3216], ["H", "4a", 0.3728, 0.0117, 0.9701], ["H", "4a", 0.4048, 0.3028, 0.2465], ["H", "4a", 0.4278, 0.4558, 0.5038], ["H", "4a", 0.4428, 0.1202, 0.1718], ["La", "4a", 0.0194, 0.2966, 0.4153], ["C", "4a", 0.0999, 0.1278, 0.9373], ["C", "4a", 0.3817, 0.312, 0.3554], ["C", "4a", 0.4715, 0.4089, 0.5953], ["P", "4a", 0.1693, 0.2065, 0.8599], ["P", "4a", 0.3272, 0.2211, 0.4136], ["P", "4a", 0.3659, 0.3877, 0.7039], ["O", "4a", 0.0065, 0.4277, 0.274], ["O", "4a", 0.0698, 0.2401, 0.6963], ["O", "4a", 0.1579, 0.0651, 0.5659], ["O", "4a", 0.18, 0.2227, 0.3504], ["O", "4a", 0.205, 0.266, 0.0122], ["O", "4a", 0.234, 0.3606, 0.578], ["O", "4a", 0.2905, 0.1724, 0.8551], ["O", "4a", 0.3062, 0.0255, 0.4022], ["O", "4a", 0.3577, 0.4726, 0.7705], ["O", "4a", 0.3641, 0.1554, 0.3128], ["O", "4a", 0.4092, 0.2126, 0.6026], ["O", "4a", 0.439, 0.3392, 0.8601], ["O", "4a", 0.4891, 0.0941, 0.1128], ["Cl", "4a", 0.1447, 0.4347, 0.0123]], "relaxed_in": "r²SCAN+rVV10", "starting_structure": "a measured one from the Crystallography Open Database"}, "values": {"sites": {"N": {"Vzz_1e21_V_per_m2": -2.51, "asymmetry": 0.07, "isotope": "14N", "quadrupole_coupling_size_MHz": 1.24, "highest_NQR_line_MHz": 0.954}, "H1": {"Vzz_1e21_V_per_m2": 2.67, "asymmetry": 0.02, "isotope": "2H", "quadrupole_coupling_size_MHz": 0.185, "highest_NQR_line_MHz": 0.139}, "H2": {"Vzz_1e21_V_per_m2": 2.65, "asymmetry": 0.12, "isotope": "2H", "quadrupole_coupling_size_MHz": 0.183, "highest_NQR_line_MHz": 0.143}, "H3": {"Vzz_1e21_V_per_m2": 2.68, "asymmetry": 0.09, "isotope": "2H", "quadrupole_coupling_size_MHz": 0.185, "highest_NQR_line_MHz": 0.143}, "H4": {"Vzz_1e21_V_per_m2": 4.06, "asymmetry": 0.09, "isotope": "2H", "quadrupole_coupling_size_MHz": 0.28, "highest_NQR_line_MHz": 0.217}, "H5": {"Vzz_1e21_V_per_m2": 3.62, "asymmetry": 0.14, "isotope": "2H", "quadrupole_coupling_size_MHz": 0.25, "highest_NQR_line_MHz": 0.196}, "H6": {"Vzz_1e21_V_per_m2": 3.82, "asymmetry": 0.11, "isotope": "2H", "quadrupole_coupling_size_MHz": 0.264, "highest_NQR_line_MHz": 0.205}, "H7": {"Vzz_1e21_V_per_m2": 3.68, "asymmetry": 0.14, "isotope": "2H", "quadrupole_coupling_size_MHz": 0.255, "highest_NQR_line_MHz": 0.2}, "H8": {"Vzz_1e21_V_per_m2": 2.68, "asymmetry": 0.11, "isotope": "2H", "quadrupole_coupling_size_MHz": 0.185, "highest_NQR_line_MHz": 0.144}, "H9": {"Vzz_1e21_V_per_m2": 3.26, "asymmetry": 0.09, "isotope": "2H", "quadrupole_coupling_size_MHz": 0.226, "highest_NQR_line_MHz": 0.174}, "H10": {"Vzz_1e21_V_per_m2": 3.9, "asymmetry": 0.11, "isotope": "2H", "quadrupole_coupling_size_MHz": 0.269, "highest_NQR_line_MHz": 0.209}, "H11": {"Vzz_1e21_V_per_m2": 2.93, "asymmetry": 0.15, "isotope": "2H", "quadrupole_coupling_size_MHz": 0.203, "highest_NQR_line_MHz": 0.16}, "H12": {"Vzz_1e21_V_per_m2": 3.03, "asymmetry": 0.11, "isotope": "2H", "quadrupole_coupling_size_MHz": 0.209, "highest_NQR_line_MHz": 0.163}, "H13": {"Vzz_1e21_V_per_m2": 1.79, "asymmetry": 0.21, "isotope": "2H", "quadrupole_coupling_size_MHz": 0.124, "highest_NQR_line_MHz": 0.099}, "H14": {"Vzz_1e21_V_per_m2": 2.71, "asymmetry": 0.11, "isotope": "2H", "quadrupole_coupling_size_MHz": 0.188, "highest_NQR_line_MHz": 0.146}, "H15": {"Vzz_1e21_V_per_m2": 3.79, "asymmetry": 0.1, "isotope": "2H", "quadrupole_coupling_size_MHz": 0.262, "highest_NQR_line_MHz": 0.203}, "H16": {"Vzz_1e21_V_per_m2": 2.61, "asymmetry": 0.11, "isotope": "2H", "quadrupole_coupling_size_MHz": 0.18, "highest_NQR_line_MHz": 0.14}, "H17": {"Vzz_1e21_V_per_m2": 2.55, "asymmetry": 0.11, "isotope": "2H", "quadrupole_coupling_size_MHz": 0.176, "highest_NQR_line_MHz": 0.137}, "H18": {"Vzz_1e21_V_per_m2": 3.61, "asymmetry": 0.11, "isotope": "2H", "quadrupole_coupling_size_MHz": 0.249, "highest_NQR_line_MHz": 0.194}, "La": {"Vzz_1e21_V_per_m2": 5.35, "asymmetry": 0.75, "isotope": "139La", "quadrupole_coupling_size_MHz": 26.6, "highest_NQR_line_MHz": 5.37}, "C1": {"Vzz_1e21_V_per_m2": 4.11, "asymmetry": 0.02}, "C2": {"Vzz_1e21_V_per_m2": 4.43, "asymmetry": 0.2}, "C3": {"Vzz_1e21_V_per_m2": 4.2, "asymmetry": 0.06}, "P1": {"Vzz_1e21_V_per_m2": 3.9, "asymmetry": 0.6}, "P2": {"Vzz_1e21_V_per_m2": 3.36, "asymmetry": 0.89}, "P3": {"Vzz_1e21_V_per_m2": 3.73, "asymmetry": 0.75}, "O1": {"Vzz_1e21_V_per_m2": -14.0, "asymmetry": 0.81, "isotope": "17O", "quadrupole_coupling_size_MHz": 8.64, "highest_NQR_line_MHz": 2.36}, "O2": {"Vzz_1e21_V_per_m2": 7.84, "asymmetry": 0.12, "isotope": "17O", "quadrupole_coupling_size_MHz": 4.85, "highest_NQR_line_MHz": 1.45}, "O3": {"Vzz_1e21_V_per_m2": -13.9, "asymmetry": 0.83, "isotope": "17O", "quadrupole_coupling_size_MHz": 8.59, "highest_NQR_line_MHz": 2.34}, "O4": {"Vzz_1e21_V_per_m2": 8.0, "asymmetry": 0.13, "isotope": "17O", "quadrupole_coupling_size_MHz": 4.95, "highest_NQR_line_MHz": 1.48}, "O5": {"Vzz_1e21_V_per_m2": 12.4, "asymmetry": 0.61, "isotope": "17O", "quadrupole_coupling_size_MHz": 7.67, "highest_NQR_line_MHz": 2.16}, "O6": {"Vzz_1e21_V_per_m2": 7.94, "asymmetry": 0.1, "isotope": "17O", "quadrupole_coupling_size_MHz": 4.92, "highest_NQR_line_MHz": 1.47}, "O7": {"Vzz_1e21_V_per_m2": 7.45, "asymmetry": 0.33, "isotope": "17O", "quadrupole_coupling_size_MHz": 4.61, "highest_NQR_line_MHz": 1.35}, "O8": {"Vzz_1e21_V_per_m2": -13.1, "asymmetry": 0.8, "isotope": "17O", "quadrupole_coupling_size_MHz": 8.13, "highest_NQR_line_MHz": 2.22}, "O9": {"Vzz_1e21_V_per_m2": 11.3, "asymmetry": 0.77, "isotope": "17O", "quadrupole_coupling_size_MHz": 7.0, "highest_NQR_line_MHz": 1.92}, "O10": {"Vzz_1e21_V_per_m2": -11.2, "asymmetry": 0.92, "isotope": "17O", "quadrupole_coupling_size_MHz": 6.91, "highest_NQR_line_MHz": 1.85}, "O11": {"Vzz_1e21_V_per_m2": 7.97, "asymmetry": 0.12, "isotope": "17O", "quadrupole_coupling_size_MHz": 4.94, "highest_NQR_line_MHz": 1.48}, "O12": {"Vzz_1e21_V_per_m2": 7.69, "asymmetry": 0.1, "isotope": "17O", "quadrupole_coupling_size_MHz": 4.76, "highest_NQR_line_MHz": 1.43}, "O13": {"Vzz_1e21_V_per_m2": -13.7, "asymmetry": 0.83, "isotope": "17O", "quadrupole_coupling_size_MHz": 8.47, "highest_NQR_line_MHz": 2.3}, "Cl": {"Vzz_1e21_V_per_m2": -2.27, "asymmetry": 0.78, "Vzz_axis": "at 53° to the line to its nearest atom, an H", "isotope": "35Cl", "quadrupole_coupling_size_MHz": 4.49, "highest_NQR_line_MHz": 2.46}}}, "ground_state": {"method": "r²SCAN+rVV10", "program": "dft", "energy_above_hull_meV_per_atom": 104, "magnetic_order": "none"}, "notes_on_the_results": {"notes": ["By Löwdin's projections, Cl's p orbital along the axis of Vzz holds 1.91 electrons, and the two across it 1.85 each on average. These counts move charge from anions to cations, so they compare only between sites with like neighbours, and to about 0.03 electron. In our tests an imbalance of under 0.2 electron followed the gradient poorly.", "Where the asymmetry is near 1, Vzz's sign and axis say little."]}, "run_times": {"this_property": ["r²SCAN+rVV10 single point with electric field gradients (80 atoms, 60 k-points): 55 s on 16 vCPUs (AMD EPYC).", "r²SCAN+rVV10 single point (80 atoms, 60 k-points): 93 s on 16 vCPUs (AMD EPYC).", "Together these used 39 vCPU-minutes."]}}